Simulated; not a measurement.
{"formula": "C11H16N4O5", "space_group": "P2_1", "property": "electric field gradients and quadrupole couplings", "method": {"name": "r²SCAN+rVV10", "program": "dft", "known_error": "In our tests on 74 crystals, 83 quadrupole couplings of various elements lay typically 10% from the measured ones, and within 25% four times in five, though small ones can be far off."}, "notes": ["The gradients are for atoms at rest. Vzz is the tensor's principal value of largest size. A coupling is the size of eQVzz/h, for the isotope's tabulated quadrupole moment Q (Stone, IAEA, INDC(NDS)-0833, 2021). A site's number counts its element's sites in the structure's order.", "Our tests had no ²H, and no ¹⁴N in a molecule. Where water or a CH₃, NH₃ or NH₄ group turns, a measured coupling is an average, and can be far smaller.", "The remaining notes are on the crystal's structure and ground state.", "In a crystal of molecules, the gap in r²SCAN+rVV10 was typically 35 to 45% narrower than by G₀W₀ in our tests."], "caution": "Some of these results are doubtful; see the notes after them.", "structure": {"cell": {"a": 4.863, "b": 15.245, "c": 8.584, "beta": 98.9}, "sites": [["C", "2a", -0.0019, 0, 0.3223], ["C", "2a", 0.0583, 0.7009, 0.4251], ["C", "2a", 0.0694, 0.5545, 0.8269], ["C", "2a", 0.1736, 0.3003, 0.4712], ["C", "2a", 0.2299, 0.0374, 0.4391], ["C", "2a", 0.2493, 0.361, 0.3493], ["C", "2a", 0.2693, 0.3131, 0.1936], ["C", "2a", 0.3005, 0.5127, 0.9433], ["C", "2a", 0.3195, 0.2815, 0.6171], ["C", "2a", 0.3906, 0.3763, 0.0853], ["C", "2a", 0.4144, 0.5759, 0.0791], ["H", "2a", 0.0063, 0.4285, 0.0273], ["H", "2a", 0.0601, 0.9331, 0.2952], ["H", "2a", 0.0627, 0.2911, 0.1394], ["H", "2a", 0.1148, 0.064, 0.116], ["H", "2a", 0.0985, 0.4141, 0.3241], ["H", "2a", 0.1369, 0.6196, 0.7955], ["H", "2a", 0.1852, 0.4928, 0.6196], ["H", "2a", 0.2124, 0.6529, 0.4049], ["H", "2a", 0.2393, 0.1871, 0.7857], ["H", "2a", 0.3945, 0.0342, 0.6576], ["H", "2a", 0.3685, 0.19, 0.292], ["H", "2a", 0.3529, 0.7509, 0.7072], ["H", "2a", 0.4514, 0.3905, 0.3923], ["H", "2a", 0.4755, 0.4975, 0.8817], ["H", "2a", 0.4763, 0.203, 0.121], ["H", "2a", 0.5145, 0.3059, 0.6787], ["O", "2a", 0.2313, 0.0082, 0.583], ["O", "2a", 0.357, 0.8783, 0.919], ["O", "2a", 0.3643, 0.5585, 0.2143], ["O", "2a", 0.4058, 0.0882, 0.4037], ["O", "2a", 0.4449, 0.1404, 0.9566], ["N", "2a", 0.0629, 0.7493, 0.5539], ["N", "2a", 0.1684, 0.2192, 0.6814], ["N", "2a", 0.2055, 0.4314, 0.0046], ["N", "2a", 0.4522, 0.2359, 0.2246]], "relaxed_in": "r²SCAN+rVV10", "starting_structure": "a measured one from the Crystallography Open Database"}, "values": {"sites": {"C1": {"Vzz_1e21_V_per_m2": 0.66, "asymmetry": 0.99}, "C2": {"Vzz_1e21_V_per_m2": -2.34, "asymmetry": 0.12}, "C3": {"Vzz_1e21_V_per_m2": -0.9, "asymmetry": 0.97}, "C4": {"Vzz_1e21_V_per_m2": -1.5, "asymmetry": 0.04}, "C5": {"Vzz_1e21_V_per_m2": 4.09, "asymmetry": 0.74}, "C6": {"Vzz_1e21_V_per_m2": 1.52, "asymmetry": 0.73}, "C7": {"Vzz_1e21_V_per_m2": 3.04, "asymmetry": 0.28}, "C8": {"Vzz_1e21_V_per_m2": 2.75, "asymmetry": 0.19}, "C9": {"Vzz_1e21_V_per_m2": -1.95, "asymmetry": 0.62}, "C10": {"Vzz_1e21_V_per_m2": 3.58, "asymmetry": 0.33}, "C11": {"Vzz_1e21_V_per_m2": 3.99, "asymmetry": 0.26}, "H1": {"Vzz_1e21_V_per_m2": 3.23, "asymmetry": 0.21, "isotope": "2H", "quadrupole_coupling_size_MHz": 0.223, "highest_NQR_line_MHz": 0.179}, "H2": {"Vzz_1e21_V_per_m2": 2.7, "asymmetry": 0.03, "isotope": "2H", "quadrupole_coupling_size_MHz": 0.187, "highest_NQR_line_MHz": 0.142}, "H3": {"Vzz_1e21_V_per_m2": 2.62, "asymmetry": 0.07, "isotope": "2H", "quadrupole_coupling_size_MHz": 0.181, "highest_NQR_line_MHz": 0.139}, "H4": {"Vzz_1e21_V_per_m2": 2.65, "asymmetry": 0.02, "isotope": "2H", "quadrupole_coupling_size_MHz": 0.183, "highest_NQR_line_MHz": 0.138}, "H5": {"Vzz_1e21_V_per_m2": 2.65, "asymmetry": 0.05, "isotope": "2H", "quadrupole_coupling_size_MHz": 0.183, "highest_NQR_line_MHz": 0.14}, "H6": {"Vzz_1e21_V_per_m2": 2.77, "asymmetry": 0.03, "isotope": "2H", "quadrupole_coupling_size_MHz": 0.192, "highest_NQR_line_MHz": 0.145}, "H7": {"Vzz_1e21_V_per_m2": 2.73, "asymmetry": 0.05, "isotope": "2H", "quadrupole_coupling_size_MHz": 0.188, "highest_NQR_line_MHz": 0.144}, "H8": {"Vzz_1e21_V_per_m2": 2.77, "asymmetry": 0.08, "isotope": "2H", "quadrupole_coupling_size_MHz": 0.192, "highest_NQR_line_MHz": 0.147}, "H9": {"Vzz_1e21_V_per_m2": 2.7, "asymmetry": 0.13, "isotope": "2H", "quadrupole_coupling_size_MHz": 0.187, "highest_NQR_line_MHz": 0.146}, "H10": {"Vzz_1e21_V_per_m2": 2.16, "asymmetry": 0.13, "isotope": "2H", "quadrupole_coupling_size_MHz": 0.149, "highest_NQR_line_MHz": 0.117}, "H11": {"Vzz_1e21_V_per_m2": 2.81, "asymmetry": 0.02, "isotope": "2H", "quadrupole_coupling_size_MHz": 0.194, "highest_NQR_line_MHz": 0.147}, "H12": {"Vzz_1e21_V_per_m2": 1.93, "asymmetry": 0.08, "isotope": "2H", "quadrupole_coupling_size_MHz": 0.134, "highest_NQR_line_MHz": 0.103}, "H13": {"Vzz_1e21_V_per_m2": 2.69, "asymmetry": 0.05, "isotope": "2H", "quadrupole_coupling_size_MHz": 0.186, "highest_NQR_line_MHz": 0.142}, "H14": {"Vzz_1e21_V_per_m2": 2.68, "asymmetry": 0.05, "isotope": "2H", "quadrupole_coupling_size_MHz": 0.185, "highest_NQR_line_MHz": 0.141}, "H15": {"Vzz_1e21_V_per_m2": 2.33, "asymmetry": 0.09, "isotope": "2H", "quadrupole_coupling_size_MHz": 0.161, "highest_NQR_line_MHz": 0.124}, "H16": {"Vzz_1e21_V_per_m2": 3.01, "asymmetry": 0.1, "isotope": "2H", "quadrupole_coupling_size_MHz": 0.208, "highest_NQR_line_MHz": 0.161}, "O1": {"Vzz_1e21_V_per_m2": 12.1, "asymmetry": 0.11, "isotope": "17O", "quadrupole_coupling_size_MHz": 7.49, "highest_NQR_line_MHz": 2.24}, "O2": {"Vzz_1e21_V_per_m2": -14.2, "asymmetry": 0.33, "isotope": "17O", "quadrupole_coupling_size_MHz": 8.79, "highest_NQR_line_MHz": 2.58}, "O3": {"Vzz_1e21_V_per_m2": -14.2, "asymmetry": 0.37, "isotope": "17O", "quadrupole_coupling_size_MHz": 8.78, "highest_NQR_line_MHz": 2.57}, "O4": {"Vzz_1e21_V_per_m2": -14.6, "asymmetry": 0.16, "isotope": "17O", "quadrupole_coupling_size_MHz": 9.01, "highest_NQR_line_MHz": 2.69}, "O5": {"Vzz_1e21_V_per_m2": -12.3, "asymmetry": 0.62, "isotope": "17O", "quadrupole_coupling_size_MHz": 7.6, "highest_NQR_line_MHz": 2.14}, "N1": {"Vzz_1e21_V_per_m2": -6.56, "asymmetry": 0.25, "Vzz_axis": "at 52° to its shortest bond (to C)", "isotope": "14N", "quadrupole_coupling_size_MHz": 3.24, "highest_NQR_line_MHz": 2.63}, "N2": {"Vzz_1e21_V_per_m2": -3.45, "asymmetry": 0.69, "Vzz_axis": "at 89° to the line to its nearest atom, an H", "isotope": "14N", "quadrupole_coupling_size_MHz": 1.71, "highest_NQR_line_MHz": 1.57}, "N3": {"Vzz_1e21_V_per_m2": -7.72, "asymmetry": 0.22, "Vzz_axis": "at 83° to the line to its nearest atom, an H", "isotope": "14N", "quadrupole_coupling_size_MHz": 3.82, "highest_NQR_line_MHz": 3.07}, "N4": {"Vzz_1e21_V_per_m2": 2.99, "asymmetry": 0.34, "Vzz_axis": "towards a neighbouring C", "isotope": "14N", "quadrupole_coupling_size_MHz": 1.48, "highest_NQR_line_MHz": 1.24}}}, "ground_state": {"method": "r²SCAN+rVV10", "program": "dft", "energy_above_hull_meV_per_atom": 143, "magnetic_order": "none"}, "notes_on_the_results": {"notes": ["By Löwdin's projections, N1's p orbital along the axis of Vzz holds 1.53 electrons, and the two across it 1.21 each on average; N2's p orbital along the axis of Vzz holds 1.47 electrons, and the two across it 1.26 each on average; N3's p orbital along the axis of Vzz holds 1.61 electrons, and the two across it 1.23 each on average. These counts move charge from anions to cations, so they compare only between sites with like neighbours, and to about 0.03 electron. In our tests such counts followed large changes of a gradient, but not always those of about 10%.", "Where the asymmetry is near 1, Vzz's sign and axis say little."]}, "run_times": {"this_property": ["r²SCAN+rVV10 single point with electric field gradients (72 atoms, 64 k-points): 43 s on 16 vCPUs (Intel Xeon).", "r²SCAN+rVV10 single point (72 atoms, 64 k-points): 64 s on 16 vCPUs (Intel Xeon).", "Together these used 29 vCPU-minutes."]}}